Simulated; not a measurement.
{"series": "on β-Si₃N₄(0001) with 6.0 NH₂ and 6.0 NH per nm²: MEt₃ binds at N–H and loses Et as C₂H₆", "what_changes": "the central atom M", "about": "These values are gathered from the members' own records, and the series may have further members that aren't given here. A pair of members is compared in the methods that have both. The methods disagree on it if two put it in opposite orders, each by more than any stated margin, and it's otherwise too close to tell if one is within that margin. Signs are counted likewise. A percentage is null where the mean size is within the margin. Agreement between methods doesn't show that they're right.", "quantities": [{"quantity": "the barrier from the lowest earlier minimum on the surface to the saddle, in eV", "methods_and_checks": ["Plane-wave PAW DFT on slabs in VASP 6.6.1, with no zero-point terms. A learned potential proposed the structures, r²SCAN+rVV10 converged them, and any other method is a single point on those. This sort of step missed our check against measurements. Against 4 measured apparent activation energies, of silanes with silica's OH and of water with Al–CH₃, with zero-point terms added, r²SCAN+rVV10 was off by 0.27 eV on average (31% of their mean size), and too low in 2. On the same structures the error was 0.26 eV (30%) in HSE06-D3(BJ), 0.28 eV (33%) in rev-vdW-DF2, 0.48 eV (56%) in RPBE. Of 5 differences over 0.3 eV between those cases, r²SCAN+rVV10 had the right sign in 3, and was off by 0.45 eV (55%) on average. One reference was measured in supercritical CO₂, and one is our slope through two measured rates. No barrier of a metal precursor, or on a nitride, was checked. As a rough test of energies, one molecule's ligand exchanges in r²SCAN+rVV10 released this share of a whole cycle's measured heat, which includes the film's condensation: 72% for Al₂O₃. These checks, and any counts of repeated searches, are from calculations in our DFT code, another code. On our DFT code's structures for 81 cases, VASP's barriers and energies differed from that code's by a mean 0.016 eV in r²SCAN+rVV10 (1.4% of their mean size), by 0.009 eV or less in HSE06-D3(BJ) and RPBE (under 1%), and by 0.031 eV in rev-vdW-DF2 (3%). In the 38 quickest of 64 cases that were repeated whole, r²SCAN+rVV10's values differed by a median 0.013 eV (1%). But three of those searches ended with another path or site, and had values up to fourfold, or 1.5 eV, apart. RPBE has no dispersion term, so can put a state that dispersion binds, as it does a large adsorbed molecule, far too high. The methods' agreement is therefore also counted without it. A value “on a cluster” is a hybrid's on the slab, corrected to the named method on a cluster that is cut from it, and so isn't independent of that hybrid's."], "members": [{"member": "B", "r²SCAN+rVV10": 1.56, "CCSD(T) on a cluster": 1.75, "HSE06-D3(BJ)": 1.58, "rev-vdW-DF2": 1.5, "RPBE": 1.35, "ωB97M-V on a cluster": 1.72}, {"member": "In", "r²SCAN+rVV10": 1.32, "HSE06-D3(BJ)": 1.36, "rev-vdW-DF2": 1.23, "RPBE": 1.27, "ωB97M-V on a cluster": 1.51}], "agreement": {"margin": 0.03, "all methods but CCSD(T) on a cluster and RPBE and ωB97M-V on a cluster": {"on_each_member's_sign": {"agree": 2, "disagree": 0}, "on_each_pair's_order": {"agree": 1, "disagree": 0}}, "all methods": {"on_each_member's_sign": {"agree": 2, "disagree": 0}, "on_each_pair's_order": {"agree": 1, "disagree": 0}}, "HSE06-D3(BJ) against r²SCAN+rVV10": {"on_each_member's_sign": {"agree": 2, "disagree": 0}, "on_each_pair's_order": {"agree": 1, "disagree": 0}, "mean_difference": 0.03, "mean_absolute_difference_as_percent_of_the_mean_size": 2.1, "mean_absolute_difference_in_changes_between_members_as_percent_of_their_mean_size": 8.3}, "rev-vdW-DF2 against r²SCAN+rVV10": {"on_each_member's_sign": {"agree": 2, "disagree": 0}, "on_each_pair's_order": {"agree": 1, "disagree": 0}, "mean_difference": -0.075, "mean_absolute_difference_as_percent_of_the_mean_size": 5.2, "mean_absolute_difference_in_changes_between_members_as_percent_of_their_mean_size": 12.5}, "RPBE against r²SCAN+rVV10": {"on_each_member's_sign": {"agree": 2, "disagree": 0}, "on_each_pair's_order": {"agree": 1, "disagree": 0}, "mean_difference": -0.13, "mean_absolute_difference_as_percent_of_the_mean_size": 9.0, "mean_absolute_difference_in_changes_between_members_as_percent_of_their_mean_size": 66.7}, "ωB97M-V on a cluster against r²SCAN+rVV10": {"on_each_member's_sign": {"agree": 2, "disagree": 0}, "on_each_pair's_order": {"agree": 1, "disagree": 0}, "mean_difference": 0.175, "mean_absolute_difference_as_percent_of_the_mean_size": 12.2, "mean_absolute_difference_in_changes_between_members_as_percent_of_their_mean_size": 12.5}}}, {"quantity": "the largest rise on the whole way from the reactants to the products, any desorption included, in eV", "methods_and_checks": ["Plane-wave PAW DFT on slabs in VASP 6.6.1, with no zero-point terms. A learned potential proposed the structures, r²SCAN+rVV10 converged them, and any other method is a single point on those. This sort of step missed our check against measurements. Against 4 measured apparent activation energies, of silanes with silica's OH and of water with Al–CH₃, with zero-point terms added, r²SCAN+rVV10 was off by 0.27 eV on average (31% of their mean size), and too low in 2. On the same structures the error was 0.26 eV (30%) in HSE06-D3(BJ), 0.28 eV (33%) in rev-vdW-DF2, 0.48 eV (56%) in RPBE. Of 5 differences over 0.3 eV between those cases, r²SCAN+rVV10 had the right sign in 3, and was off by 0.45 eV (55%) on average. One reference was measured in supercritical CO₂, and one is our slope through two measured rates. No barrier of a metal precursor, or on a nitride, was checked. As a rough test of energies, one molecule's ligand exchanges in r²SCAN+rVV10 released this share of a whole cycle's measured heat, which includes the film's condensation: 72% for Al₂O₃. These checks, and any counts of repeated searches, are from calculations in our DFT code, another code. On our DFT code's structures for 81 cases, VASP's barriers and energies differed from that code's by a mean 0.016 eV in r²SCAN+rVV10 (1.4% of their mean size), by 0.009 eV or less in HSE06-D3(BJ) and RPBE (under 1%), and by 0.031 eV in rev-vdW-DF2 (3%). In the 38 quickest of 64 cases that were repeated whole, r²SCAN+rVV10's values differed by a median 0.013 eV (1%). But three of those searches ended with another path or site, and had values up to fourfold, or 1.5 eV, apart. RPBE has no dispersion term, so can put a state that dispersion binds, as it does a large adsorbed molecule, far too high. The methods' agreement is therefore also counted without it. A value “on a cluster” is a hybrid's on the slab, corrected to the named method on a cluster that is cut from it, and so isn't independent of that hybrid's."], "members": [{"member": "B", "r²SCAN+rVV10": 1.56, "CCSD(T) on a cluster": 1.75, "HSE06-D3(BJ)": 1.58, "rev-vdW-DF2": 1.5, "RPBE": 1.9, "ωB97M-V on a cluster": 1.72}, {"member": "In", "r²SCAN+rVV10": 1.32, "HSE06-D3(BJ)": 1.36, "rev-vdW-DF2": 1.23, "RPBE": 1.48, "ωB97M-V on a cluster": 1.51}], "agreement": {"margin": 0.03, "all methods but CCSD(T) on a cluster and RPBE and ωB97M-V on a cluster": {"on_each_member's_sign": {"agree": 2, "disagree": 0}, "on_each_pair's_order": {"agree": 1, "disagree": 0}}, "all methods": {"on_each_member's_sign": {"agree": 2, "disagree": 0}, "on_each_pair's_order": {"agree": 1, "disagree": 0}}, "HSE06-D3(BJ) against r²SCAN+rVV10": {"on_each_member's_sign": {"agree": 2, "disagree": 0}, "on_each_pair's_order": {"agree": 1, "disagree": 0}, "mean_difference": 0.03, "mean_absolute_difference_as_percent_of_the_mean_size": 2.1, "mean_absolute_difference_in_changes_between_members_as_percent_of_their_mean_size": 8.3}, "rev-vdW-DF2 against r²SCAN+rVV10": {"on_each_member's_sign": {"agree": 2, "disagree": 0}, "on_each_pair's_order": {"agree": 1, "disagree": 0}, "mean_difference": -0.075, "mean_absolute_difference_as_percent_of_the_mean_size": 5.2, "mean_absolute_difference_in_changes_between_members_as_percent_of_their_mean_size": 12.5}, "RPBE against r²SCAN+rVV10": {"on_each_member's_sign": {"agree": 2, "disagree": 0}, "on_each_pair's_order": {"agree": 1, "disagree": 0}, "mean_difference": 0.25, "mean_absolute_difference_as_percent_of_the_mean_size": 17.4, "mean_absolute_difference_in_changes_between_members_as_percent_of_their_mean_size": 75.0}, "ωB97M-V on a cluster against r²SCAN+rVV10": {"on_each_member's_sign": {"agree": 2, "disagree": 0}, "on_each_pair's_order": {"agree": 1, "disagree": 0}, "mean_difference": 0.175, "mean_absolute_difference_as_percent_of_the_mean_size": 12.2, "mean_absolute_difference_in_changes_between_members_as_percent_of_their_mean_size": 12.5}}}, {"quantity": "the saddle's energy from the gas, in eV", "methods_and_checks": ["Plane-wave PAW DFT on slabs in VASP 6.6.1, with no zero-point terms. A learned potential proposed the structures, r²SCAN+rVV10 converged them, and any other method is a single point on those. This sort of step missed our check against measurements. Against 4 measured apparent activation energies, of silanes with silica's OH and of water with Al–CH₃, with zero-point terms added, r²SCAN+rVV10 was off by 0.27 eV on average (31% of their mean size), and too low in 2. On the same structures the error was 0.26 eV (30%) in HSE06-D3(BJ), 0.28 eV (33%) in rev-vdW-DF2, 0.48 eV (56%) in RPBE. Of 5 differences over 0.3 eV between those cases, r²SCAN+rVV10 had the right sign in 3, and was off by 0.45 eV (55%) on average. One reference was measured in supercritical CO₂, and one is our slope through two measured rates. No barrier of a metal precursor, or on a nitride, was checked. As a rough test of energies, one molecule's ligand exchanges in r²SCAN+rVV10 released this share of a whole cycle's measured heat, which includes the film's condensation: 72% for Al₂O₃. These checks, and any counts of repeated searches, are from calculations in our DFT code, another code. On our DFT code's structures for 81 cases, VASP's barriers and energies differed from that code's by a mean 0.016 eV in r²SCAN+rVV10 (1.4% of their mean size), by 0.009 eV or less in HSE06-D3(BJ) and RPBE (under 1%), and by 0.031 eV in rev-vdW-DF2 (3%). In the 38 quickest of 64 cases that were repeated whole, r²SCAN+rVV10's values differed by a median 0.013 eV (1%). But three of those searches ended with another path or site, and had values up to fourfold, or 1.5 eV, apart. RPBE has no dispersion term, so can put a state that dispersion binds, as it does a large adsorbed molecule, far too high. The methods' agreement is therefore also counted without it. A value “on a cluster” is a hybrid's on the slab, corrected to the named method on a cluster that is cut from it, and so isn't independent of that hybrid's."], "members": [{"member": "B", "r²SCAN+rVV10": 0.6, "CCSD(T) on a cluster": 0.67, "HSE06-D3(BJ)": 0.53, "rev-vdW-DF2": 0.6, "RPBE": 1.9, "ωB97M-V on a cluster": 0.7}, {"member": "In", "r²SCAN+rVV10": 0.07, "HSE06-D3(BJ)": 0.04, "rev-vdW-DF2": 0.18, "RPBE": 1.48, "ωB97M-V on a cluster": 0.2}], "agreement": {"margin": 0.03, "all methods but CCSD(T) on a cluster and RPBE and ωB97M-V on a cluster": {"on_each_member's_sign": {"agree": 2, "disagree": 0}, "on_each_pair's_order": {"agree": 1, "disagree": 0}}, "all methods": {"on_each_member's_sign": {"agree": 2, "disagree": 0}, "on_each_pair's_order": {"agree": 1, "disagree": 0}}, "HSE06-D3(BJ) against r²SCAN+rVV10": {"on_each_member's_sign": {"agree": 2, "disagree": 0}, "on_each_pair's_order": {"agree": 1, "disagree": 0}, "mean_difference": -0.05, "mean_absolute_difference_as_percent_of_the_mean_size": 14.9, "mean_absolute_difference_in_changes_between_members_as_percent_of_their_mean_size": 7.5}, "rev-vdW-DF2 against r²SCAN+rVV10": {"on_each_member's_sign": {"agree": 2, "disagree": 0}, "on_each_pair's_order": {"agree": 1, "disagree": 0}, "mean_difference": 0.055, "mean_absolute_difference_as_percent_of_the_mean_size": 16.4, "mean_absolute_difference_in_changes_between_members_as_percent_of_their_mean_size": 20.8}, "RPBE against r²SCAN+rVV10": {"on_each_member's_sign": {"agree": 2, "disagree": 0}, "on_each_pair's_order": {"agree": 1, "disagree": 0}, "mean_difference": 1.35, "mean_absolute_difference_as_percent_of_the_mean_size": 404.5, "mean_absolute_difference_in_changes_between_members_as_percent_of_their_mean_size": 20.8}, "ωB97M-V on a cluster against r²SCAN+rVV10": {"on_each_member's_sign": {"agree": 2, "disagree": 0}, "on_each_pair's_order": {"agree": 1, "disagree": 0}, "mean_difference": 0.115, "mean_absolute_difference_as_percent_of_the_mean_size": 34.3, "mean_absolute_difference_in_changes_between_members_as_percent_of_their_mean_size": 5.7}}}, {"quantity": "the adsorption energy, in eV", "methods_and_checks": ["Plane-wave PAW DFT on slabs in VASP 6.6.1, with no zero-point terms. A learned potential proposed the structures, r²SCAN+rVV10 converged them, and any other method is a single point on those. This sort of step missed our check against measurements. Against 4 measured apparent activation energies, of silanes with silica's OH and of water with Al–CH₃, with zero-point terms added, r²SCAN+rVV10 was off by 0.27 eV on average (31% of their mean size), and too low in 2. On the same structures the error was 0.26 eV (30%) in HSE06-D3(BJ), 0.28 eV (33%) in rev-vdW-DF2, 0.48 eV (56%) in RPBE. Of 5 differences over 0.3 eV between those cases, r²SCAN+rVV10 had the right sign in 3, and was off by 0.45 eV (55%) on average. One reference was measured in supercritical CO₂, and one is our slope through two measured rates. No barrier of a metal precursor, or on a nitride, was checked. As a rough test of energies, one molecule's ligand exchanges in r²SCAN+rVV10 released this share of a whole cycle's measured heat, which includes the film's condensation: 72% for Al₂O₃. These checks, and any counts of repeated searches, are from calculations in our DFT code, another code. On our DFT code's structures for 81 cases, VASP's barriers and energies differed from that code's by a mean 0.016 eV in r²SCAN+rVV10 (1.4% of their mean size), by 0.009 eV or less in HSE06-D3(BJ) and RPBE (under 1%), and by 0.031 eV in rev-vdW-DF2 (3%). In the 38 quickest of 64 cases that were repeated whole, r²SCAN+rVV10's values differed by a median 0.013 eV (1%). But three of those searches ended with another path or site, and had values up to fourfold, or 1.5 eV, apart. RPBE has no dispersion term, so can put a state that dispersion binds, as it does a large adsorbed molecule, far too high. The methods' agreement is therefore also counted without it. A value “on a cluster” is a hybrid's on the slab, corrected to the named method on a cluster that is cut from it, and so isn't independent of that hybrid's."], "members": [{"member": "B", "r²SCAN+rVV10": -0.96, "CCSD(T) on a cluster": -1.08, "HSE06-D3(BJ)": -1.05, "rev-vdW-DF2": -0.89, "RPBE": 0.55, "ωB97M-V on a cluster": -1.01}, {"member": "In", "r²SCAN+rVV10": -1.26, "HSE06-D3(BJ)": -1.32, "rev-vdW-DF2": -1.06, "RPBE": 0.21, "ωB97M-V on a cluster": -1.32}], "agreement": {"margin": 0.03, "all methods but CCSD(T) on a cluster and RPBE and ωB97M-V on a cluster": {"on_each_member's_sign": {"agree": 2, "disagree": 0}, "on_each_pair's_order": {"agree": 1, "disagree": 0}}, "all methods": {"on_each_member's_sign": {"agree": 0, "disagree": 2}, "on_each_pair's_order": {"agree": 1, "disagree": 0}}, "HSE06-D3(BJ) against r²SCAN+rVV10": {"on_each_member's_sign": {"agree": 2, "disagree": 0}, "on_each_pair's_order": {"agree": 1, "disagree": 0}, "mean_difference": -0.075, "mean_absolute_difference_as_percent_of_the_mean_size": 6.8, "mean_absolute_difference_in_changes_between_members_as_percent_of_their_mean_size": 10.0}, "rev-vdW-DF2 against r²SCAN+rVV10": {"on_each_member's_sign": {"agree": 2, "disagree": 0}, "on_each_pair's_order": {"agree": 1, "disagree": 0}, "mean_difference": 0.135, "mean_absolute_difference_as_percent_of_the_mean_size": 12.2, "mean_absolute_difference_in_changes_between_members_as_percent_of_their_mean_size": 43.3}, "RPBE against r²SCAN+rVV10": {"on_each_member's_sign": {"agree": 0, "disagree": 2}, "on_each_pair's_order": {"agree": 1, "disagree": 0}, "mean_difference": 1.49, "mean_absolute_difference_as_percent_of_the_mean_size": 134.2, "mean_absolute_difference_in_changes_between_members_as_percent_of_their_mean_size": 13.3}, "ωB97M-V on a cluster against r²SCAN+rVV10": {"on_each_member's_sign": {"agree": 2, "disagree": 0}, "on_each_pair's_order": {"agree": 1, "disagree": 0}, "mean_difference": -0.055, "mean_absolute_difference_as_percent_of_the_mean_size": 5.0, "mean_absolute_difference_in_changes_between_members_as_percent_of_their_mean_size": 3.3}}}, {"quantity": "the reaction energy, in eV", "methods_and_checks": ["Plane-wave PAW DFT on slabs in VASP 6.6.1, with no zero-point terms. A learned potential proposed the structures, r²SCAN+rVV10 converged them, and any other method is a single point on those. This sort of step missed our check against measurements. Against 4 measured apparent activation energies, of silanes with silica's OH and of water with Al–CH₃, with zero-point terms added, r²SCAN+rVV10 was off by 0.27 eV on average (31% of their mean size), and too low in 2. On the same structures the error was 0.26 eV (30%) in HSE06-D3(BJ), 0.28 eV (33%) in rev-vdW-DF2, 0.48 eV (56%) in RPBE. Of 5 differences over 0.3 eV between those cases, r²SCAN+rVV10 had the right sign in 3, and was off by 0.45 eV (55%) on average. One reference was measured in supercritical CO₂, and one is our slope through two measured rates. No barrier of a metal precursor, or on a nitride, was checked. As a rough test of energies, one molecule's ligand exchanges in r²SCAN+rVV10 released this share of a whole cycle's measured heat, which includes the film's condensation: 72% for Al₂O₃. These checks, and any counts of repeated searches, are from calculations in our DFT code, another code. On our DFT code's structures for 81 cases, VASP's barriers and energies differed from that code's by a mean 0.016 eV in r²SCAN+rVV10 (1.4% of their mean size), by 0.009 eV or less in HSE06-D3(BJ) and RPBE (under 1%), and by 0.031 eV in rev-vdW-DF2 (3%). In the 38 quickest of 64 cases that were repeated whole, r²SCAN+rVV10's values differed by a median 0.013 eV (1%). But three of those searches ended with another path or site, and had values up to fourfold, or 1.5 eV, apart. RPBE has no dispersion term, so can put a state that dispersion binds, as it does a large adsorbed molecule, far too high. The methods' agreement is therefore also counted without it. A value “on a cluster” is a hybrid's on the slab, corrected to the named method on a cluster that is cut from it, and so isn't independent of that hybrid's."], "members": [{"member": "B", "r²SCAN+rVV10": -1.48, "CCSD(T) on a cluster": -1.6, "HSE06-D3(BJ)": -1.57, "rev-vdW-DF2": -1.47, "RPBE": -0.99, "ωB97M-V on a cluster": -1.56}, {"member": "In", "note": "In RPBE another of its products lies lower.", "r²SCAN+rVV10": -1.47, "HSE06-D3(BJ)": -1.49, "rev-vdW-DF2": -1.2, "RPBE": 0.0}], "agreement": {"margin": 0.03, "all methods but CCSD(T) on a cluster and RPBE and ωB97M-V on a cluster": {"on_each_member's_sign": {"agree": 2, "disagree": 0}, "on_each_pair's_order": {"agree": 0, "disagree": 0, "too_close_to_tell": 1}}, "all methods": {"on_each_member's_sign": {"agree": 1, "disagree": 0, "too_close_to_tell": 1}, "on_each_pair's_order": {"agree": 0, "disagree": 0, "too_close_to_tell": 1}}, "HSE06-D3(BJ) against r²SCAN+rVV10": {"on_each_member's_sign": {"agree": 2, "disagree": 0}, "on_each_pair's_order": {"agree": 0, "disagree": 0, "too_close_to_tell": 1}, "mean_difference": -0.055, "mean_absolute_difference_as_percent_of_the_mean_size": 3.7, "mean_absolute_difference_in_changes_between_members_as_percent_of_their_mean_size": null}, "rev-vdW-DF2 against r²SCAN+rVV10": {"on_each_member's_sign": {"agree": 2, "disagree": 0}, "on_each_pair's_order": {"agree": 0, "disagree": 0, "too_close_to_tell": 1}, "mean_difference": 0.14, "mean_absolute_difference_as_percent_of_the_mean_size": 9.5, "mean_absolute_difference_in_changes_between_members_as_percent_of_their_mean_size": null}, "RPBE against r²SCAN+rVV10": {"on_each_member's_sign": {"agree": 1, "disagree": 0, "too_close_to_tell": 1}, "on_each_pair's_order": {"agree": 0, "disagree": 0, "too_close_to_tell": 1}, "mean_difference": 0.98, "mean_absolute_difference_as_percent_of_the_mean_size": 66.4, "mean_absolute_difference_in_changes_between_members_as_percent_of_their_mean_size": null}}}]}